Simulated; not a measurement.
{"formula": "Ca8In", "space_group": "I4/mmm", "property": "optical response and colour of a metal", "method": {"name": "r²SCAN", "program": "dft", "known_error": "In our tests on 21 metals, its reflectance near 633 nm missed the measured one by 4 percentage points in the median, but by 19 to 28 in copper, TiN and AuAl₂, and in an earlier test by 38 in VN."}, "notes": ["The spectrum is that of independent particles, without local fields or spin–orbit coupling. The free electrons' damping isn't calculated, but taken as 0.1 eV. The transitions between bands are smeared by 0.1 eV, and their lifetimes, which would smooth peaks and dips, are left out.", "A reflectance is a flat surface's at normal incidence, and the colour is that of its mirror reflection in daylight. They and ε are means over polarisations. The film is free-standing and has that mean ε, and the sunlight is AM1.5G. The sphere is far smaller than the wavelength, and a value for a range is a mean over photon energy.", "The lowest plasmon is taken as the first energy at which ε₁ rises through zero with an ε₂ under 2, or under 5 if that zero is sharp. The strongest peak of energy loss can lie far higher. Over 8 eV ε₁ often grazes zero, so the plasmon can be many eV wide, and another zero could have counted. Its energy hasn't been tested against measurement."], "values": {"unscreened_plasma_energy_of_free_electrons_eV": 2.98, "least_unscreened_plasma_energy_over_polarisations_eV": 2.89, "polarisation_of_plasmon_and_onset": "none, as they are those of the mean ε", "lowest_plasmon_eV": 9.16, "interband_onset_eV": null, "reflectance_percent": {"450 nm": 52, "550 nm": 69, "633 nm": 72, "650 nm": 73}, "permittivity_at_633_nm": {"ε1": -9.4, "ε2": 6.5}, "interband_ε2": {"0.5 eV": 93, "0.75 eV": 42, "1 eV": 26, "1.25 eV": 20, "1.5 eV": 15, "2 eV": 6.0, "3 eV": 3.2, "5 eV": 2.2}, "plasmonic_quality_−ε1/ε2_at_633_nm": 1.4, "colour_CIELAB": {"L*": 86, "a*": -3, "b*": 14, "C*": 14}, "sunlight_absorbed_by_an_opaque_piece_percent": 32, "daylight_through_a_10_nm_film_percent": 55, "width_of_hyperbolic_range_eV": 0.0, "absorption_of_a_small_sphere_in_water_um2_per_um3": {"400 to 700 nm": 56, "700 to 1350 nm": 5.9}, "mean_interband_ε2_from_800_to_2500_nm": 34}, "structure": {"cell": {"a": 11.292, "c": 5.39}, "sites": [["Ca", "8h", 0.3444, 0.3444, 0], ["Ca", "8i", 0.3225, 0, 0], ["In", "2a", 0, 0, 0]], "relaxed_in": "r²SCAN", "starting_structure": "a calculated one from the Alexandria database"}, "ground_state": {"method": "r²SCAN", "program": "dft", "energy_above_hull_meV_per_atom": 59, "magnetic_order": "none"}, "notes_on_the_results": {"notes": ["The free electrons' plasma energy is 2.98 eV (2.9 across c and 3.2 along c). With the transitions between bands, the lowest plasmon lies at 9.16 eV, where the mean ε₁ rises through zero and ε₂, with the free electrons' part, is 0.27.", "Up to 8 eV, the mean ε₂ of the transitions between bands has a local peak of 2.9 at 5.4 eV. It is already over 1 at 0.3 eV, the lowest energy that is looked at, so no onset is given. A clear window, in which it stays under 1 just above the plasmon, is looked for only where the plasmon lies under 5 eV.", "At 633 nm, depending on the polarisation, it reflects 74% across c and 68% along c, a contrast of 6 points.", "Between 0.5 and 5 eV, a small sphere of it in water absorbs with its most prominent peak at 4.32 eV, where its cross-section for each volume is 103 μm² per μm³ and ε is −1.5 + 2.4i for the polarisation that absorbs most. The sphere's plasmon needs ε₁ near −3.5 and a small ε₂.", "From 5.16 eV to 5.26 eV, ε₁ is negative for one polarisation and positive for another. But to count as hyperbolic it has to be larger in size than ε₂ in both, and no such range is 0.05 eV wide. Within that stretch it comes nearest at 5.20 eV, where ε is −0.09 + 2.6i across c and 0.04 + 2.5i along c."]}, "run_times": {"this_property": ["r²SCAN single point with independent-particle optics (9 atoms, 180 k-points, 90-point k-mesh for the optics, 180 bands, k·p interpolation between the k-points): 45 s on 4 vCPUs (AMD EPYC)."]}}